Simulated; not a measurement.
{"formula": "Ba3BiI3", "space_group": "Pm-3m", "property": "refractive index and optical absorption", "method": {"name": "r²SCAN with spin–orbit coupling, by independent particles, with the shift that would give HSE06's gap without the coupling, and without excitons, local fields or phonons", "program": "dft", "known_error": "In our tests it missed 15 measured gaps of compounds of Tl, Pb or Bi by 0.4 eV on average, mostly too low, and eight refractive indices were 4% too high."}, "notes": ["Each transition is smeared by 0.1 eV, which limits how well an onset is placed.", "The remaining notes are on the crystal's structure and ground state.", "The ground state's two gaps alone don't show whether spin–orbit coupling has inverted the bands.", "Without spin–orbit coupling, the gap in r²SCAN+rVV10 of a compound of Pb, Bi or Po can be far wider than the real one, as it is in PbTe and Bi₂Te₃.", "With spin–orbit coupling a gap in r²SCAN+rVV10 is usually too narrow, unless the bands are inverted, so it needn't be nearer the real one than the gap without."], "caution": "Some of these results are doubtful; see the notes after them.", "structure": {"cell": {"a": 7.013}, "sites": [["Ba", "3c", 0, 0.5, 0.5], ["Bi", "1b", 0.5, 0.5, 0.5], ["I", "3d", 0.5, 0, 0]], "relaxed_in": "r²SCAN+rVV10", "starting_structure": "a calculated one from the Alexandria database"}, "values": {"refractive_index_at_long_wavelengths": 2.43, "electronic_permittivity": 5.9, "refractive_index_at_589_nm": 2.27, "abbe_number": null, "onset_of_direct_absorption_at_1_per_μm_eV": 0.87, "onset_above_band_gap_eV": 0.01, "onset_of_direct_absorption_at_10_per_μm_eV": 1.97, "direct_absorption_at_589_nm_per_μm": 11, "efficiency_of_an_ideal_solar_cell_0.5_μm_thick_by_direct_absorption_percent": 26.8}, "ground_state": {"method": "r²SCAN+rVV10", "program": "dft", "energy_above_hull_meV_per_atom": 22, "magnetic_order": "none"}, "notes_on_the_results": {"notes": ["Every transition is moved up by 0.28 eV, which without the coupling would make the least direct gap 1.30 eV, as in HSE06. The coupling narrows r²SCAN's least direct gap by 0.45 eV, to 0.57 eV, which the shift makes 0.85 eV. It narrows r²SCAN's band gap by 0.45 eV, and the same change turns the 1.30 eV in HSE06 into 0.85 eV.", "Up to 8 eV, the mean ε₂, smoothed by 0.1 eV, has peaks of 2.5 at 1.6 eV, 3.0 at 3.4 eV, 5.2 at 4.8 eV and 5.5 at 7.0 eV.", "Light of 589 nm lies above the direct gap, so the index there is the real part of a complex one, which we haven't tested and which can change fast with the wavelength. The index doesn't rise from 656 nm to 486, where it is 2.32 and 2.30, so it has no Abbe number.", "Sunlight (AM1.5G) offers 52.3 mA/cm² above the band gap of 0.85 eV, of which a film 500 nm thick on a mirror, with no reflection at its front, absorbs 51.6. With only the radiative loss of a perfect absorber with that gap, a film's efficiency would be 26.8%.", "Without the coupling, by the same functional and shift, absorption would reach 1 per μm at 1.30 eV, which is at its band gap of 1.30 eV; at 589 nm the absorption would be 13 per μm and the index 2.31; a film's efficiency would be 32.7%."]}, "run_times": {"this_property": ["r²SCAN single point, 2 runs (7 atoms): 4 s (32 k-points) and 6 s (108 k-points) on 4 vCPUs (AMD EPYC).", "r²SCAN single point with band energies, 2 runs (7 atoms, 32 k-points): 5 s (bands at 2 k-points) and 6 s (bands at 19 k-points) on 4 vCPUs (AMD EPYC).", "HSE06 single point with band energies (7 atoms, 54 k-points, bands at 1 k-point): 13 s on 16 vCPUs (AMD EPYC).", "r²SCAN+SOC single point with band energies (7 atoms, 32 k-points, with a search for the band edges over many further k-points): 7 s on 16 vCPUs (AMD EPYC).", "r²SCAN+SOC ground state and band symmetries (7 atoms, 4×4×4 k-mesh): 36 s on 16 vCPUs (AMD EPYC).", "r²SCAN+SOC single point with independent-particle optics (7 atoms, 5×5×5 k-mesh, 25×25×25 k-mesh for the optics, 240 bands): 10 min on 16 vCPUs (AMD EPYC).", "r²SCAN single point with independent-particle optics (7 atoms, 5×5×5 k-mesh, 25×25×25 k-mesh for the optics, 120 bands): 65 s on 16 vCPUs (AMD EPYC).", "r²SCAN single point with independent-particle optics (7 atoms, 54 k-points, 120 bands, k·p interpolation between the k-points): 23 s on 4 vCPUs (AMD EPYC).", "Together these used 3.3 vCPU-hours."]}}